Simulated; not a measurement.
{"formula": "Rb3TlTe2O8", "space_group": "P-3m1", "property": "orbital make-up of the electronic states", "method": {"name": "r²SCAN, with Löwdin's projections of the states", "program": "our DFT code", "known_error": "In our tests on 61 crystals, our DFT code and VASP agreed within 0.05 eV on a centre and 1 point on a share nine times in ten, but another choice of orbitals often changes a share by 10 to 60% of itself, and typically moves a centre by 0.1 eV, or by 0.3 for an early metal's d and 0.7 for a metal's p."}, "notes": ["Our DFT code projects the states on free atoms' orbitals, made orthogonal by Löwdin's method, and our own script averages over energy, so counts and shares are approximate.", "A shell's centre is the mean energy of the middle 80% of its filled states, over all its element's atoms, and its marks are the means around their 10% and 90% points. Its count includes its share of the bonds, so a formally empty shell has one too.", "What a shell has below the lowest energy that is counted, as in the 2s bands of N, O and F, is left out, so its count can be short.", "Energies are from the valence-band top, and states are counted down to −12 eV, or −17 for Rb 4p, Tl 6s and Te 5s. A shell may have gaps between its marks, so its centre is a mean and needn't be a level. Weight in a distant band can pull a mark far out, and the centre too.", "The shares of the highest filled and the lowest empty state are means over any states that are degenerate with them. Those within 0.3 eV can differ, since a flatter band nearby can outweigh that state.", "The rest of the states lies in shells that aren't named, such as most elements' outer s, or in no orbital, as between the atoms. Most metals' empty p shells aren't projected on, so their neighbours' counts and shares take in part of that weight.", "These states are calculated without spin–orbit coupling, which would split Rb 4p, Te 5p and Tl 6p.", "The remaining notes are on the crystal's structure and ground state.", "The gap in r²SCAN is typically 20 to 30% too narrow, by our tests."], "values": {"filled_shells": {"Rb 4p": {"electrons_per_atom": 6.0, "centre_eV": -9.11, "lower_mark_eV": -9.4, "upper_mark_eV": -8.6}, "Tl 6s": {"electrons_per_atom": 1.8, "centre_eV": -2.15, "lower_mark_eV": -5.4, "upper_mark_eV": -0.1}, "Tl 6p": {"electrons_per_atom": 0.5, "centre_eV": -3.62, "lower_mark_eV": -8.6, "upper_mark_eV": -1.4}, "Te 5s": {"electrons_per_atom": 0.7, "centre_eV": -8.31, "lower_mark_eV": -9.4, "upper_mark_eV": -7.7}, "Te 5p": {"electrons_per_atom": 1.4, "centre_eV": -4.27, "lower_mark_eV": -4.9, "upper_mark_eV": -2.8}, "O 2p": {"electrons_per_atom": 5.0, "centre_eV": -1.99, "lower_mark_eV": -5.0, "upper_mark_eV": -1.0}}, "shares_within_0.3_eV_of_the_valence_band_top_percent": {"O 2p": 52, "Tl 6s": 40, "Te 5p": 2, "Te 5s": 1, "the rest": 6}, "shares_within_0.3_eV_of_the_conduction_band_bottom_percent": {"O 2p": 35, "Te 5s": 22, "Tl 6p": 14, "Tl 6s": 1, "the rest": 28}, "shares_of_the_highest_filled_state_percent": {"O 2p": 51, "Tl 6s": 41, "Te 5p": 3, "the rest": 6}, "shares_of_the_lowest_empty_state_percent": {"O 2p": 32, "Te 5s": 20, "Tl 6p": 16, "the rest": 32}}, "structure": {"cell": {"a": 6.411, "c": 8.219}, "sites": [["Rb", "1a", 0, 0, 0], ["Rb", "2d", "1/3", "2/3", 0.3444], ["Tl", "1b", 0, 0, 0.5], ["Te", "2d", "1/3", "2/3", 0.8015], ["O", "2d", "1/3", "2/3", 0.0219], ["O", "6i", 0.1806, 0.8194, 0.7176]], "relaxed_in": "r²SCAN", "starting_structure": "a calculated one from the Alexandria database"}, "ground_state": {"method": "r²SCAN", "program": "our DFT code", "energy_above_hull_meV_per_atom": 36, "magnetic_order": "none"}, "notes_on_the_results": {"notes": ["The highest energy at which Rb 4p holds most of the states is −8.61 eV, and the next band begins 0.05 eV above that."]}, "run_times": {"this_property": ["Our DFT code, r²SCAN single point with density of states (14 atoms, 75 k-points, 700-point k-mesh for the density of states): 23 s on 16 vCPUs (Intel Xeon)."]}}